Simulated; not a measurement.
{"series": "Capture at the (+1/0) level of defects on a site of N in orthorhombic Si₂N₂O", "what_changes": "the atom that is put in", "about": "These values are gathered from the members' own records, and the series may have further members that aren't given here. A pair of members is compared in the methods that have both. The methods disagree on it if two put it in opposite orders, each by more than any stated margin, and it's otherwise too close to tell if one is within that margin. Signs are counted likewise. A percentage is null where the mean size is within the margin. Agreement between methods doesn't show that they're right.", "quantities": [{"quantity": "the level above the valence band, in eV", "methods_and_checks": ["DFT, in supercells of 120 to 224 sites, with the screened hybrid HSE06, r²SCAN with 1/ε∞ of exact exchange (DD-r²SCAN), the middle-range hybrid HISS and plain r²SCAN. Each has its own band edges and its own curves, along the line between the two charges' minima. A small v is a vacancy. HSE06's levels passed their lab check, missing 55 measured ones, mostly in Si, Ge and GaN, by 0.13 eV on average (10% of the gap), while HISS's and r²SCAN's failed it. HSE06's differences within a host missed by 0.14 eV, nearly their own mean size, its only three in oxides were about 0.4 eV too shallow, and no gate oxide or silicon nitride was checked."], "members": [{"member": "v_N", "note": "Its own record has further notes. The search for starts, in HSE06 or r²SCAN, met a state well under its own lowest v_N(0), at this charge or another, in which the host had rearranged further or another defect had formed. That state wasn't taken as a start.", "HSE06": 2.99, "DD-r²SCAN": 3.82, "HISS": 3.51, "r²SCAN": 2.33}, {"member": "C_N", "note": "Its own record has further notes. It's outside the gap in r²SCAN.", "HSE06": 0.11, "DD-r²SCAN": 0.7}, {"member": "O_N", "note": "0 is never the stable charge. Its own record has further notes.", "HSE06": 4.66, "DD-r²SCAN": 5.46, "HISS": 5.23, "r²SCAN": 3.92}]}, {"quantity": "the mean of the two charges' relaxation energies, in eV", "methods_and_checks": ["DFT, in supercells of 120 to 224 sites, with the screened hybrid HSE06, r²SCAN with 1/ε∞ of exact exchange (DD-r²SCAN), the middle-range hybrid HISS and plain r²SCAN. Each has its own band edges and its own curves, along the line between the two charges' minima. A small v is a vacancy. These missed their lab check: 20 in HSE06, mostly in GaN, were too large by 0.17 eV on average (53% of their mean), as an offset and not a factor, though changes within a host were good to 28%."], "members": [{"member": "v_N", "note": "Its own record has further notes.", "HSE06": 1.41, "DD-r²SCAN": 1.45, "r²SCAN": 1.35}, {"member": "C_N", "note": "Its own record has further notes.", "HSE06": 0.73, "DD-r²SCAN": 0.85, "HISS": 0.9, "r²SCAN": 0.51}, {"member": "O_N", "note": "0 is never the stable charge. Its own record has further notes. HSE06's, DD-r²SCAN's, HISS's and r²SCAN's rest on an extended curve.", "HSE06": 3.16, "DD-r²SCAN": 3.2, "HISS": 3.21}]}, {"quantity": "the classical barrier to capturing an electron, in eV, where the level is in the gap and the curves give one under 2.5", "methods_and_checks": ["DFT, in supercells of 120 to 224 sites, with the screened hybrid HSE06, r²SCAN with 1/ε∞ of exact exchange (DD-r²SCAN), the middle-range hybrid HISS and plain r²SCAN. Each has its own band edges and its own curves, along the line between the two charges' minima. A small v is a vacancy. These missed their lab check: half of 16 in HSE06 were 0.12 to 2.3 eV where the measured activation energy is under 0.09, so a high one doesn't show that the real capture is slow."], "members": [{"member": "v_N", "note": "Its own record has further notes. HSE06's, DD-r²SCAN's, HISS's and r²SCAN's rest on an extended curve."}, {"member": "C_N", "note": "Its own record has further notes. HSE06's is over 2.5."}, {"member": "O_N", "note": "0 is never the stable charge. Its own record has further notes. HSE06's, DD-r²SCAN's, HISS's and r²SCAN's rest on an extended curve."}]}, {"quantity": "the classical barrier to capturing a hole, in eV, where the level is in the gap and the curves give one under 2.5", "methods_and_checks": ["DFT, in supercells of 120 to 224 sites, with the screened hybrid HSE06, r²SCAN with 1/ε∞ of exact exchange (DD-r²SCAN), the middle-range hybrid HISS and plain r²SCAN. Each has its own band edges and its own curves, along the line between the two charges' minima. A small v is a vacancy. These missed their lab check: half of 16 in HSE06 were 0.12 to 2.3 eV where the measured activation energy is under 0.09, so a high one doesn't show that the real capture is slow."], "members": [{"member": "v_N", "note": "Its own record has further notes."}, {"member": "C_N", "note": "Its own record has further notes.", "DD-r²SCAN": 0.0, "HISS": 0.06}, {"member": "O_N", "note": "0 is never the stable charge. Its own record has further notes."}]}]}